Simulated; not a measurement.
{"film": "amorphous Ga–Zn oxide (Ga:Zn = 1:1)", "defect": "none", "method": "Plane-wave PAW DFT in VASP 6.6.1, with the potentials In_d, Ga_d_GW, Zn, O and H, at 450 eV, in a periodic amorphous cell of about 72 metal atoms, made self-consistent at the one k-point (¼, ¼, ¼). Each run begins with a rough one in PBEsol, which in a charged cell gives a BRMIX warning, as it starts from neutral atoms. Every run is a single point at a structure that r²SCAN relaxed in our DFT code, in a cell that a learned potential had quenched. r²SCAN and LAK are meta-GGAs, and HSE06 is a screened hybrid. A shift is a core electron's binding energy, as XPS sees it, less its element's mean in the perfect cell. An initial-state shift has no hole, and is that of the depth of r²SCAN's 1s level, for the metals too. A shift with the hole comes from the cost in total energy of taking an electron from one atom's O 1s, In 3d, Ga 2p or Zn 2p shell and out of the cell, while the valence electrons relax, without spin, and the atoms and the other core electrons are held. That cost less the 1s level's depth is set against its mean over eight O, or two atoms of that metal, drawn at random from the perfect cell, and the difference is added to the initial-state shift. So a cell's drawn atoms of one element have the same mean shift in every method, and the methods' agreement on the metals is partly by construction. The crystals were relaxed in r²SCAN in VASP, and then run likewise. In, Ga and Zn count as bonded to O within 2.65, 2.35 and 2.5 Å, and to H within 2.45, 2.2 and 2.25, and H to O within 1.3.", "film's_making": "The film is modelled by 8 cubic, periodic and stoichiometric cells of 162 atoms, with no surface and no hydrogen of their own. A learned potential cooled each from a melt, at 10 K/ps from 1,900 to 700 K, at no pressure. r²SCAN relaxed the cells to zero pressure, though a cube keeps a shear stress of about 1 GPa, and aged them: it put a vacancy (neutral, and +2) or a proton at each O, or a hydride beside each metal atom, relaxed, undid that and relaxed again, and kept any form that was over 0.04 eV lower with no O–O or metal–metal bond. A wider search can still find lower ones. A sputtered or ALD film isn't made so, and its structure may differ.", "known_errors": "An initial-state shift can have the wrong sign beside a defect: in our first 450 or so defects, r²SCAN's hole added 0.4 to 1.0 eV at a hydroxyl, and took 0.3 to 1.0 eV from a metal with trapped electrons, 0.2 ± 0.1 from a hydride's metal and 0.1 ± 0.2 from an O beside a vacancy. Beside a charged defect that was alone, with no free carriers, the shifts would be roughly 0.2 eV higher for each positive charge and lower for each negative one, which can be 100% of them, and that isn't added. The few drawn atoms leave the zero of the shifts with a hole unsure by about 0.04 eV, or 8% of a shift of 0.5 eV. In five defects' cells, a cutoff of 600 eV or four k-points moved r²SCAN's shifts by at most 0.01 eV, or 2% of their mean size. Between gases, such shifts were within about 5% of those of PySCF with all electrons, though each metal had only two or three gases. No larger cell was tried, and no second code has repeated a film.", "lab_check": "Against hydroxyls' measured O 1s shifts in eight crystalline hydroxides and oxyhydroxides, r²SCAN's were 14% (0.16 eV) off on average, mostly too small, which passes our bar of 25%. LAK's and HSE06's were 12% off. In amorphous InGaZnO₄, ZnGa₂O₄ and ZnAl₂O₄, seven separations of O 1s from a metal's line, less the same in that metal's own oxide, were 92% (0.23 eV) off in r²SCAN, which misses that bar, though the sources themselves scatter by 0.1 to 0.3 eV. The shifts of metal–metal bonds in GaSe and InSe had the right sign and were 33% too small, but are too few for a test. No shift at a vacancy or a hydride was checked.", "series": "XPS shifts: perfect cells of amorphous Ga–Zn oxide (Ga:Zn = 1:1)", "cell": {"name": "cell 7", "atoms": "Ga36 Zn36 O90", "side_Å": 12.69, "film's_density_g/cm³": 5.17}, "atoms": [{"line": "Ga 2p of atom 5", "neighbours": "O at 1.80, 1.88, 1.88 and 1.88 Å; nearest metal Zn at 2.96 Å", "initial-state_shift_in_r²SCAN_eV": -0.13, "shift_with_the_hole_eV": {"r²SCAN": -0.14, "LAK": -0.14, "HSE06": -0.14}}, {"line": "Ga 2p of atom 17", "neighbours": "O at 1.82, 1.83, 1.85 and 1.88 Å; nearest metal Zn at 2.83 Å", "initial-state_shift_in_r²SCAN_eV": 0.02, "shift_with_the_hole_eV": {"r²SCAN": 0.03, "LAK": 0.04, "HSE06": 0.03}}, {"line": "Zn 2p of atom 45", "neighbours": "O at 1.91, 1.96, 2.03 and 2.05 Å; nearest metal Zn at 2.80 Å", "initial-state_shift_in_r²SCAN_eV": -0.02, "shift_with_the_hole_eV": {"r²SCAN": -0.06, "LAK": -0.09, "HSE06": -0.06}}, {"line": "Zn 2p of atom 64", "neighbours": "O at 1.97, 2.03, 2.04, 2.12 and 2.48 Å; nearest metal Ga at 2.87 Å", "initial-state_shift_in_r²SCAN_eV": 0.24, "shift_with_the_hole_eV": {"r²SCAN": 0.28, "LAK": 0.31, "HSE06": 0.27}}, {"line": "O 1s of atom 85", "neighbours_(and_how_many_O_each_metal_has)": "Ga at 1.87 Å (4 O), Zn at 1.97 Å (4 O), Zn at 2.05 Å (4 O), Zn at 2.07 Å (4 O)", "initial-state_shift_in_r²SCAN_eV": 0.31, "shift_with_the_hole_eV": {"r²SCAN": 0.27, "LAK": 0.26, "HSE06": 0.27}}, {"line": "O 1s of atom 91", "neighbours_(and_how_many_O_each_metal_has)": "Ga at 1.82 Å (4 O), Zn at 1.91 Å (4 O), Zn at 2.04 Å (4 O)", "initial-state_shift_in_r²SCAN_eV": -0.46, "shift_with_the_hole_eV": {"r²SCAN": -0.47, "LAK": -0.46, "HSE06": -0.5}}, {"line": "O 1s of atom 111", "neighbours_(and_how_many_O_each_metal_has)": "Ga at 1.83 Å (4 O), Zn at 1.94 Å (4 O), Zn at 1.99 Å (4 O)", "initial-state_shift_in_r²SCAN_eV": -0.26, "shift_with_the_hole_eV": {"r²SCAN": -0.31, "LAK": -0.33, "HSE06": -0.32}}, {"line": "O 1s of atom 119", "neighbours_(and_how_many_O_each_metal_has)": "Ga at 1.83 Å (4 O), Ga at 1.90 Å (4 O), Ga at 1.93 Å (5 O)", "initial-state_shift_in_r²SCAN_eV": 0.28, "shift_with_the_hole_eV": {"r²SCAN": 0.48, "LAK": 0.51, "HSE06": 0.51}}, {"line": "O 1s of atom 128", "neighbours_(and_how_many_O_each_metal_has)": "Ga at 1.88 Å (4 O), Zn at 1.97 Å (4 O), Ga at 2.00 Å (6 O)", "initial-state_shift_in_r²SCAN_eV": -0.01, "shift_with_the_hole_eV": {"r²SCAN": -0.1, "LAK": -0.08, "HSE06": -0.11}}, {"line": "O 1s of atom 147", "neighbours_(and_how_many_O_each_metal_has)": "Ga at 1.84 Å (4 O), Zn at 1.99 Å (5 O), Zn at 2.05 Å (4 O), Zn at 2.11 Å (4 O)", "initial-state_shift_in_r²SCAN_eV": -0.08, "shift_with_the_hole_eV": {"r²SCAN": -0.17, "LAK": -0.19, "HSE06": -0.17}}, {"line": "O 1s of atom 151", "neighbours_(and_how_many_O_each_metal_has)": "Ga at 1.88 Å (5 O), Ga at 1.89 Å (4 O), Zn at 1.95 Å (5 O), Zn at 2.47 Å (5 O)", "initial-state_shift_in_r²SCAN_eV": -0.38, "shift_with_the_hole_eV": {"r²SCAN": -0.4, "LAK": -0.41, "HSE06": -0.4}}, {"line": "O 1s of atom 156", "neighbours_(and_how_many_O_each_metal_has)": "Ga at 1.83 Å (4 O), Ga at 1.88 Å (4 O), Zn at 1.97 Å (5 O)", "initial-state_shift_in_r²SCAN_eV": 0.19, "shift_with_the_hole_eV": {"r²SCAN": 0.3, "LAK": 0.32, "HSE06": 0.32}}], "initial-state_shifts_of_all_its_atoms_in_r²SCAN_eV": {"Ga": {"atoms": 36, "standard_deviation": 0.2, "least": -0.43, "most": 0.52, "mean_by_neighbours,_where_three_or_more_have_them": {"the 31 with 4 O": -0.01, "the 4 with 5 O": 0.08}}, "Zn": {"atoms": 36, "standard_deviation": 0.28, "least": -0.86, "most": 0.49, "mean_by_neighbours,_where_three_or_more_have_them": {"the 30 with 4 O": 0.02, "the 6 with 5 O": -0.08}}, "O": {"atoms": 90, "standard_deviation": 0.31, "least": -0.74, "most": 0.78, "mean_by_neighbours,_where_three_or_more_have_them": {"the 35 with Ga2Zn": 0.02, "the 11 with Ga2Zn2": 0.12, "the 9 with Ga3": 0.14, "the 16 with GaZn2": -0.33, "the 15 with GaZn3": 0.18, "the 4 with Zn4": -0.21}}}, "mean_binding_energy_of_O_1s_less_a_metal_line's,_less_the_same_in_its_crystalline_oxide_eV": {"Ga 2p, against β-Ga₂O₃": {"r²SCAN": -0.12, "LAK": -0.09, "HSE06": -0.14}, "Zn 2p, against ZnO": {"r²SCAN": -0.28, "LAK": -0.28, "HSE06": -0.27}}, "mean_seconds_for_one_hole_on_16_vCPUs,_with_the_last_two_starting_from_r²SCAN's_orbitals": {"the start in PBEsol": 322, "r²SCAN": 331, "LAK": 387, "HSE06": 3002}, "run_times": ["r²SCAN ground state, with core levels and field gradients, in VASP (162 atoms): 645 s on 16 vCPUs (AMD EPYC).", "single points with a core hole in r²SCAN, then LAK, then HSE06, in VASP, 12 runs (162 atoms): 2,916 to 7,687 s each on 16 vCPUs (AMD EPYC, Intel Xeon).", "LAK ground state, with core levels and field gradients, in VASP (162 atoms): 380 s on 16 vCPUs (AMD EPYC).", "HSE06 ground state, with core levels and field gradients, in VASP (162 atoms): 2,310 s on 16 vCPUs (AMD EPYC)."]}